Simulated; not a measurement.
{"formula": "AgZn3Ga12", "space_group": "C2/m", "property": "Bader charges", "method": {"name": "r²SCAN, with Bader's analysis of the density", "program": "our DFT code", "known_error": "In our tests on over 100 crystals, our DFT code's and VASP's mean charges of an element differed by 0.01 e in the median, and by about 0.3 e at most, in perchlorates, where our DFT code's match a calculation with all the electrons."}, "notes": ["Sites are numbered by element in the order of the structure's list, and are given only where an element's atoms differ by 0.05 e or more.", "A Bader charge is not an oxidation state: in a salt it's usually smaller, and in an alloy it also counts how the atoms share the space.", "Our own script averages the atoms' charges, and gives any maximum of the density on a bond between two like atoms of a non-metal or metalloid to those atoms.", "Electrons between the atoms, as in an electride, count as an atom's unless the density has a maximum there."], "caution": "The crystal's structure or ground state is in some doubt; see the notes after the results.", "values": {"mean_charges_e": {"Ag": -0.26, "Zn": 0.04, "Ga": 0.01}, "charges_of_unlike_sites_e": {"Zn1": 0.08, "Zn2": 0.02, "Ga1": 0.06, "Ga2": -0.05, "Ga3": 0.03, "Ga4": -0.03, "Ga5": 0.04}, "mean_basin_volumes_Å3": {"Ag": 19.4, "Zn": 15.9, "Ga": 17.8}}, "structure": {"cell": {"a": 5.342, "b": 7.583, "c": 14.114, "beta": 100.87}, "sites": [["Ag", "2a", 0, 0, 0], ["Zn", "2d", 0, 0.5, 0.5], ["Zn", "4i", 0.6164, 0, 0.728], ["Ga", "2b", 0, 0.5, 0], ["Ga", "2c", 0, 0, 0.5], ["Ga", "4i", -0.1244, 0, 0.2576], ["Ga", "8j", 0.3102, 0.2499, 0.6186], ["Ga", "8j", 0.1864, 0.2609, 0.8759]], "relaxed_in": "r²SCAN", "starting_structure": "a calculated one from the Alexandria database"}, "ground_state": {"method": "r²SCAN", "program": "our DFT code", "energy_above_hull_meV_per_atom": 133, "magnetic_order": "none"}, "notes_on_the_results": {"notes": ["The remaining notes are on the crystal's structure and ground state.", "The crystal's relaxation moved far from the starting structure."]}, "run_times": {"this_property": ["Our DFT code, r²SCAN single point with Bader charges (16 atoms, 363 k-points): 55 s on 16 vCPUs (Intel Xeon)."]}}